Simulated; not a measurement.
{"formula": "Au2GeBi", "space_group": "R-3m", "property": "relaxed structure and formation energy", "method": {"name": "r²SCAN", "program": "our DFT code", "known_error": "On compounds other than oxides and halides in our tests, it missed measured formation enthalpies by 0.06 eV per atom and volumes by 1.6% on average. Its competing phases and elements may have used any of our builds. Put on one zero, their energies agreed within 0.13 meV per atom in nine of ten, but about one magnetic run in fifty ended in another state."}, "notes": ["A learned potential took the relaxation's first steps, and DFT finished it. No distortion of lower symmetry was looked for, except any that an order of spins or orbitals brings, so the crystal may be unstable against one.", "The values with spin–orbit coupling rest on a further run, with no atom moved. All the others leave it out. In our tests on six compounds, our DFT code and VASP differed by 0.01 eV per atom on average in the coupling's effect on the formation energy.", "The hull is built from a list of measured and predicted phases of these elements, in the same method. Most of those were relaxed by a learned potential and then loosely by DFT, which in a few left the potential's cell as it was.", "In our tests the cohesive energies of 22 transition metals missed by 0.4 eV per atom on average, and a compound carries its elements' errors in proportion.", "Without spin–orbit coupling, which lowers free atoms of Tl, Pb, Bi and Po, the cohesive energy is too high.", "The states at the Fermi level are averaged over about 0.1 eV.", "The formation energy is relative to fcc Au, diamond Ge and rhombohedral Bi.", "Our list of phases has no other structure of this formula, so none was compared."], "structure": {"cell": {"a": 4.034, "c": 18.818}, "sites": [["Au", "6c", 0, 0, 0.2649], ["Ge", "3a", 0, 0, 0], ["Bi", "3b", 0, 0, 0.5]], "relaxed_in": "r²SCAN", "before_relaxation": {"source": "a calculated one from the Alexandria database", "space_group": "R-3m", "cell": {"a": 4.162, "c": 18.241}, "sites": [["Au", "6c", 0, 0, 0.2664], ["Ge", "3a", 0, 0, 0], ["Bi", "3b", 0, 0, 0.5]]}}, "values": {"formation_energy_eV_per_atom": 0.072, "energy_above_hull_meV_per_atom": 78, "cohesive_energy_eV_per_atom": 3.18, "band_gap_eV": 0.0, "states_at_fermi_level_per_eV_per_atom": 0.41, "unenhanced_sommerfeld_coefficient_mJ_per_K2_per_mol_of_atoms": 0.96, "density_g_per_cm3": 12.69, "volume_Å3_per_atom": 22.1, "magnetic_order": "none", "formation_energy_with_spin_orbit_eV_per_atom": 0.09, "band_gap_with_spin_orbit_eV": 0.0, "states_at_fermi_level_with_spin_orbit_per_eV_per_atom": 0.42, "dimensions_of_bonding": 3, "is_polar": false, "nearest_neighbours_Å": {"Au–Ge": 2.66, "Au–Bi": 2.97}, "neighbours": {"Au": "3 Ge at 2.66 Å and 3 Bi at 2.97 Å", "Ge": "6 Au at 2.66 Å [octahedron, angles 81 to 99°]", "Bi": "6 Au at 2.97 Å [octahedron, angles 85 to 95°]"}, "shortest_distances_of_other_pairs_Å": {"Au–Au": 3.47, "Ge–Bi": 3.91}, "lowest_mixture_of_other_formulas": [{"formula": "AuBi", "space_group": "P6_3/mmc", "share_of_atoms": 0.5, "formation_energy_eV_per_atom": -0.012, "structure_is_from": "Alexandria"}, {"formula": "Au", "share_of_atoms": 0.25}, {"formula": "Ge", "share_of_atoms": 0.25}], "energy_above_that_mixture_meV_per_atom": 78}, "notes_on_the_results": {"notes": ["No lower state came from starting with parallel or opposed spins."]}, "run_times": {"relaxation_and_ground_state": ["The learned potential PET-MAD, first guess at the structure, which DFT may not use (4 atoms): 15 s on 4 vCPUs (AMD EPYC).", "Our DFT code, r²SCAN single point, 8 runs: from 5 s (4 atoms, 108 k-points, spin-polarised) to 72 s (8 atoms, 196 k-points, spin-polarised, light settings) on 4 vCPUs (Intel Xeon), summing to 3.3 min.", "Our DFT code, r²SCAN relaxation (4 atoms, 500 k-points, 5 steps): 13 s on 4 vCPUs (Intel Xeon).", "Our DFT code, r²SCAN relaxation (4 atoms, 2,560 k-points, 8 steps): 25 s on 16 vCPUs (Intel Xeon).", "Our DFT code, r²SCAN single point with band energies (4 atoms, 500 k-points, bands at 264 k-points): 10 s on 4 vCPUs (Intel Xeon).", "Our DFT code, r²SCAN single point with density of states (4 atoms, 1,568 k-points): 53 s on 4 vCPUs (Intel Xeon).", "Our DFT code, r²SCAN+SOC single point with density of states (4 atoms, 1,568 k-points): 31 s on 16 vCPUs (Intel Xeon).", "Together these used 34 vCPU-minutes."]}}